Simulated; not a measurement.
{"material": "amorphous SiO₂/largely crystalline HfO₂ with an oxide layer of 50% Mg and 50% Nb, at 10.9×10¹⁴ cations/cm²", "family": "thinner and thicker dipole layers between amorphous silica and largely crystalline hafnia", "design": {"dopant": "Mg", "codopant": "Nb", "share": 50, "cations": 12}, "added_cations_1e14_per_cm2": {"Mg": 5.44, "Nb": 5.44}, "method": "Learned potentials made this structure. NEP89 quenched the two films, and PET-MAD relaxed them, and then, with every mass set to 25 u, melted the middle of the stack at 5000 K, held it at 3200 K for 4.5 ps, cooled it to 1400 K in 9 ps and then to 100 K, and relaxed it. r²SCAN at 500 eV (PAW, Γ point, dipole correction) then relaxed it for up to 12 steps, towards 0.12 eV/Å. Atoms tagged 0 stayed where the potentials put them, and those tagged 2 moved as one body. The undoped stacks' and crystalline oxides' values were calculated beforehand in the DFT code, with the same PAW files. A threshold shift is the vacuum step of a blank, which is the same stack with a layer of HfO₂, less this stack's. The blank's layer has as many cations as this one. What HSE06 adds to the blank is taken from a blank with eight. No cell was tested for whether bonds still join the silica to the hafnia.", "check_against_measurements": "At this dose the method failed its check. With La, Al and Y, mean shifts from the blank were 0.37 V off, where predicting no shift gives 0.29, though the three came out in the measured order. From the stack with no layer, which wasn't the check's zero, they were 0.20 V off. The measured values were interpolated or scaled from other doses, and the other elements and quantities are unchecked at this one. Measured with Mg alone, in other stacks: −0.2 V (Ritzenthaler et al., ICICDT 2015) and −0.5 V (Sato et al., VLSI Symposium 2008), both at unknown doses. No measured shift was compared for Nb.", "limits": "There is no silicon channel, gate metal or fixed charge, and the layer was put at the interface by hand. The potentials have no explicit long-range electrostatics. PET-MAD's energies favour large dipoles more than r²SCAN's do, so it probably exaggerates differences between layers. The slab's free faces can set its gap. The melt's height is fixed by an assumed volume for each oxide, which the added thickness mostly repeats.", "note": "This is one small glass. Its step scatters from glass to glass by 0.6 to 1.2 V, depending on the layer, so only the mean of many is a prediction. A state's shares are as the DFT code divides it among the atoms, and another division would give other shares.", "zero_of_the_shifts": "The blank only adds HfO₂ to HfO₂, which should shift nothing, yet its vacuum step lies 0.41 ± 0.05 V from that of the stack with no layer, for an unknown cause. So the zero of these shifts is unsure by about that much, and those from the blank were mostly more negative than the measured ones. This layer's mean shift is negative from the blank and positive from the stack with no layer, so the calculation doesn't show which way it moves a threshold.", "threshold_shift_of_all_cells_V": {"mean": -0.16, "standard_error": 0.075, "cells": 128, "mean_from_the_stack_with_no_layer": 0.25}, "r2SCAN": {"vacuum_step_hafnia_less_silica_eV": -1.361, "slab_gap_eV": 3.227, "highest_filled_state_shares": {"O": 0.93, "Si": 0.05, "Hf": 0.0, "Mg": 0.02, "Nb": 0.0}, "lowest_empty_state_shares": {"O": 0.31, "Si": 0.01, "Hf": 0.01, "Mg": 0.0, "Nb": 0.66}, "threshold_shift_V": -0.247, "largest_force_left_eV_per_angstrom": 0.116, "dopants": {"Mg": {"effective_coordination_number": 4.44, "oxygen_bond_angstrom": 2.045, "share_of_its_oxygens_on_Si": 0.71, "share_of_its_oxygens_on_Hf": 0.33}, "Nb": {"effective_coordination_number": 4.77, "oxygen_bond_angstrom": 1.92, "share_of_its_oxygens_on_Si": 0.46, "share_of_its_oxygens_on_Hf": 0.35}}, "Si_O_Si_bridges": 37, "oxygens_on_one_Si": 22, "O_O_bonds": 0}, "structure_from_the_learned_potentials": {"cell_angstrom": [10.5, 10.5, 30.0], "elements": "O Si O O O O Si O O O Si O O O Si O O Si O Si O Si O O O Si O Si Si O Si Si O O O O Si O O O O O Si O O O O O Si Si Si Si O O O O O O O O Si O O Si Si Si O O Si O Si O Hf O O O Hf Hf Hf O O O Hf Hf O O O Hf Hf O O Hf O O O O Hf O O Hf Hf Hf O O O O O O Hf O Hf O O O O O Hf O Hf Hf O Hf O Hf O O O O O O Hf O Hf O O O O O Hf Hf O O O O Mg O O O O Nb O O O O O Nb O O Mg Mg O O Mg Nb O Nb Nb O Nb O O O O Mg Mg O O", "tags": "101011110110010110111010100010111101110000100001001010100100000101101100222222211122122112121111122112221122211121212121212121212211221212111211111111111111111111111111111111111", "positions_angstrom": [[7.51, 9.533, 13.583], [9.276, 6.598, 8.744], [0.492, 2.337, 10.924], [2.996, 5.014, 5.027], [3.688, 0.806, 10.949], [7.692, 0.004, 15.88], [8.41, 3.643, 13.541], [10.406, 0.27, 12.583], [1.563, 6.036, 6.758], [9.102, 9.299, 17.966], [0.03, 0.787, 11.015], [9.256, 2.443, 7.312], [2.486, 1.594, 8.752], [9.995, 3.13, 13.658], [8.118, 1.306, 7.201], [9.011, 0.614, 10.467], [4.089, 5.69, 12.062], [5.619, 5.34, 8.298], [1.245, 10.429, 10.3], [2.742, 0.356, 9.755], [8.277, 4.419, 12.092], [3.418, 9.474, 7.281], [3.25, 0.27, 16.36], [8.483, 7.932, 8.226], [9.534, 6.481, 12.978], [4.455, 5.193, 5.73], [5.246, 6.572, 5.368], [1.819, 4.564, 6.095], [3.447, 1.138, 17.688], [4.248, 5.209, 7.388], [4.893, 1.428, 11.853], [0.962, 3.72, 10.207], [4.511, 3.002, 12.048], [0.114, 4.933, 10.906], [0.328, 7.123, 8.691], [3.883, 7.842, 13.864], [0.822, 0.426, 13.946], [2.548, 4.025, 10.48], [0.644, 3.569, 8.599], [4.739, 2.2, 7.444], [10.146, 8.079, 6.317], [4.772, 8.794, 6.706], [9.3, 5.595, 11.633], [6.522, 4.073, 7.779], [7.016, 1.912, 6.167], [3.622, 9.763, 8.884], [6.17, 6.789, 7.826], [6.946, 9.438, 10.248], [5.922, 2.996, 6.688], [5.887, 7.631, 6.453], [7.403, 0.48, 10.052], [8.675, 8.676, 6.8], [6.36, 1.248, 11.093], [8.685, 10.321, 6.849], [7.536, 2.348, 13.681], [0.257, 4.085, 5.992], [2.465, 3.141, 6.616], [8.654, 6.433, 10.286], [2.119, 8.528, 7.134], [7.323, 1.287, 8.616], [10.026, 3.853, 7.445], [3.101, 0.407, 6.548], [5.366, 3.873, 5.428], [4.797, 6.838, 12.96], [0.922, 7.451, 7.197], [7.212, 9.128, 15.12], [5.792, 7.643, 11.989], [9.201, 5.213, 7.846], [3.471, 4.235, 11.82], [5.641, 5.566, 9.848], [3.167, 1.871, 7.296], [7.318, 8.254, 5.963], [9.72, 2.384, 23.443], [8.366, 9.387, 24.904], [3.115, 5.883, 24.913], [8.365, 5.883, 24.905], [9.733, 5.882, 23.436], [7.064, 4.131, 24.542], [9.733, 9.384, 23.435], [4.34, 5.865, 21.243], [6.957, 2.402, 20.575], [1.261, 3.798, 20.224], [1.818, 7.633, 24.543], [7.07, 7.634, 24.535], [9.484, 5.782, 21.35], [8.307, 0.647, 22.953], [5.916, 2.385, 24.971], [9.242, 0.555, 17.047], [8.086, 7.635, 20.863], [3.057, 4.126, 22.962], [4.792, 2.134, 17.56], [1.811, 0.635, 24.55], [1.725, 9.262, 21.072], [4.265, 9.452, 21.293], [6.925, 9.407, 21.1], [6.812, 7.789, 19.148], [5.5, 9.34, 19.658], [0.663, 2.384, 24.973], [5.586, 4.131, 23.158], [2.843, 0.508, 20.873], [3.062, 4.234, 20.875], [4.481, 5.884, 23.441], [0.337, 4.131, 23.16], [5.925, 5.889, 24.963], [2.244, 3.226, 15.845], [6.962, 5.899, 20.856], [3.07, 7.636, 22.959], [5.585, 0.638, 23.159], [4.469, 2.385, 23.45], [9.43, 2.406, 21.283], [0.195, 2.406, 19.252], [1.386, 7.603, 19.221], [5.926, 9.382, 24.965], [3.808, 0.177, 19.023], [5.596, 7.635, 23.147], [9.227, 0.912, 19.182], [7.064, 0.636, 24.542], [2.346, 4.241, 13.016], [4.48, 9.385, 23.443], [0.173, 9.259, 19.444], [3.107, 2.386, 24.931], [2.827, 7.64, 20.79], [8.308, 4.124, 22.954], [8.098, 4.141, 20.798], [0.674, 5.887, 24.967], [9.437, 7.35, 19.414], [3.114, 9.386, 24.915], [7.695, 2.339, 17.305], [0.337, 0.638, 23.16], [3.056, 0.647, 22.964], [5.523, 6.031, 19.333], [3.167, 8.054, 16.476], [1.812, 4.131, 24.549], [8.357, 2.385, 24.922], [1.778, 5.964, 21.116], [0.348, 7.634, 23.15], [5.771, 6.457, 17.247], [8.32, 7.636, 22.949], [8.087, 0.666, 20.811], [0.324, 5.812, 19.707], [9.452, 9.409, 21.17], [0.673, 9.381, 24.966], [4.266, 7.699, 19.342], [10.235, 2.4, 17.296], [6.234, 9.519, 12.161], [3.827, 2.359, 21.212], [0.499, 5.19, 15.006], [1.87, 9.733, 14.346], [5.54, 6.112, 14.286], [1.645, 9.016, 16.165], [8.075, 7.822, 15.563], [6.569, 0.481, 19.083], [3.544, 5.462, 16.27], [3.85, 4.681, 18.971], [1.16, 5.07, 17.898], [6.38, 2.363, 18.548], [6.586, 4.237, 18.97], [9.106, 5.912, 16.885], [4.054, 9.881, 14.55], [6.559, 7.301, 10.202], [8.343, 4.726, 14.782], [5.649, 8.837, 15.522], [8.436, 0.714, 13.965], [4.728, 6.932, 15.789], [0.347, 7.81, 15.702], [1.248, 3.541, 14.278], [9.493, 6.336, 15.07], [9.356, 4.193, 19.211], [2.669, 4.242, 17.389], [1.101, 0.794, 20.012], [2.391, 2.301, 18.23], [10.173, 0.445, 15.109], [1.728, 1.718, 13.766], [8.959, 3.975, 17.141], [8.262, 7.566, 17.628], [4.963, 0.371, 13.081], [0.914, 10.029, 17.59]]}, "structure_after_r2SCAN": {"cell_angstrom": [10.5, 10.5, 30.0], "elements": "O Si O O O O Si O O O Si O O O Si O O Si O Si O Si O O O Si O Si Si O Si Si O O O O Si O O O O O Si O O O O O Si Si Si Si O O O O O O O O Si O O Si Si Si O O Si O Si O Hf O O O Hf Hf Hf O O O Hf Hf O O O Hf Hf O O Hf O O O O Hf O O Hf Hf Hf O O O O O O Hf O Hf O O O O O Hf O Hf Hf O Hf O Hf O O O O O O Hf O Hf O O O O O Hf Hf O O O O Mg O O O O Nb O O O O O Nb O O Mg Mg O O Mg Nb O Nb Nb O Nb O O O O Mg Mg O O", "tags": "101011110110010110111010100010111101110000100001001010100100000101101100222222211122122112121111122112221122211121212121212121212211221212111211111111111111111111111111111111111", "positions_angstrom": [[7.635, 9.42, 13.375], [9.276, 6.598, 8.744], [0.511, 2.29, 10.883], [2.996, 5.014, 5.027], [3.667, 0.797, 10.949], [7.83, -0.108, 15.663], [8.507, 3.497, 13.488], [10.44, 0.172, 12.476], [1.563, 6.036, 6.758], [9.241, 9.215, 17.763], [0.046, 0.743, 10.931], [9.256, 2.443, 7.312], [2.486, 1.594, 8.752], [10.066, 2.918, 13.608], [8.118, 1.306, 7.201], [9.024, 0.58, 10.412], [4.098, 5.636, 11.954], [5.619, 5.34, 8.298], [1.244, 10.378, 10.216], [2.743, 0.348, 9.741], [8.367, 4.31, 12.056], [3.418, 9.474, 7.281], [3.363, 0.155, 16.137], [8.483, 7.932, 8.226], [9.579, 6.404, 12.922], [4.455, 5.193, 5.73], [5.246, 6.572, 5.368], [1.819, 4.564, 6.095], [3.577, 1.035, 17.456], [4.248, 5.209, 7.388], [4.916, 1.384, 11.816], [0.998, 3.676, 10.184], [4.576, 2.967, 11.985], [0.174, 4.9, 10.884], [0.328, 7.123, 8.691], [3.952, 7.731, 13.753], [0.952, 0.292, 13.779], [2.596, 3.957, 10.389], [0.644, 3.569, 8.599], [4.739, 2.2, 7.444], [10.146, 8.079, 6.317], [4.772, 8.794, 6.706], [9.335, 5.518, 11.584], [6.522, 4.073, 7.779], [7.016, 1.912, 6.167], [3.622, 9.763, 8.884], [6.17, 6.789, 7.826], [6.974, 9.403, 10.135], [5.922, 2.996, 6.688], [5.887, 7.631, 6.453], [7.421, 0.446, 10.007], [8.675, 8.676, 6.8], [6.367, 1.181, 11.042], [8.685, 10.321, 6.849], [7.606, 2.217, 13.587], [0.257, 4.085, 5.992], [2.465, 3.141, 6.616], [8.674, 6.391, 10.277], [2.119, 8.528, 7.134], [7.323, 1.287, 8.616], [10.026, 3.853, 7.445], [3.101, 0.407, 6.548], [5.366, 3.873, 5.428], [4.861, 6.774, 12.803], [0.922, 7.451, 7.197], [7.347, 9.021, 14.915], [5.783, 7.641, 11.827], [9.201, 5.213, 7.846], [3.511, 4.171, 11.729], [5.673, 5.552, 9.842], [3.167, 1.871, 7.296], [7.318, 8.254, 5.963], [9.848, 2.276, 23.173], [8.493, 9.279, 24.633], [3.242, 5.775, 24.643], [8.493, 5.775, 24.634], [9.861, 5.774, 23.166], [7.191, 4.023, 24.272], [9.86, 9.277, 23.164], [4.481, 5.754, 20.978], [7.086, 2.299, 20.311], [1.392, 3.677, 20.01], [1.946, 7.525, 24.273], [7.198, 7.526, 24.264], [9.632, 5.66, 21.083], [8.434, 0.539, 22.683], [6.043, 2.278, 24.701], [9.356, 0.462, 16.834], [8.228, 7.541, 20.604], [3.184, 4.018, 22.692], [4.906, 2.043, 17.306], [1.938, 0.527, 24.28], [1.872, 9.146, 20.808], [4.401, 9.351, 21.027], [7.061, 9.313, 20.846], [6.961, 7.69, 18.904], [5.646, 9.241, 19.403], [0.79, 2.276, 24.702], [5.713, 4.023, 22.888], [2.975, 0.409, 20.607], [3.198, 4.116, 20.61], [4.608, 5.776, 23.17], [0.465, 4.023, 22.89], [6.053, 5.781, 24.693], [2.464, 3.032, 15.651], [7.116, 5.797, 20.601], [3.197, 7.528, 22.688], [5.712, 0.53, 22.888], [4.596, 2.277, 23.179], [9.555, 2.306, 21.032], [0.359, 2.312, 18.971], [1.543, 7.488, 18.951], [6.054, 9.274, 24.694], [3.95, 0.06, 18.768], [5.723, 7.527, 22.876], [9.36, 0.862, 18.926], [7.191, 0.528, 24.272], [2.372, 4.147, 12.898], [4.608, 9.277, 23.172], [0.345, 9.144, 19.221], [3.234, 2.278, 24.661], [2.978, 7.525, 20.516], [8.435, 4.017, 22.684], [8.25, 4.029, 20.523], [0.801, 5.779, 24.697], [9.599, 7.256, 19.186], [3.242, 9.279, 24.644], [7.829, 2.224, 17.049], [0.464, 0.53, 22.889], [3.183, 0.539, 22.694], [5.681, 5.919, 19.098], [3.32, 7.958, 16.306], [1.94, 4.023, 24.279], [8.485, 2.278, 24.652], [1.928, 5.851, 20.838], [0.475, 7.526, 22.88], [5.914, 6.342, 17.023], [8.448, 7.528, 22.679], [8.225, 0.576, 20.547], [0.469, 5.698, 19.444], [9.587, 9.318, 20.917], [0.8, 9.273, 24.696], [4.424, 7.591, 19.087], [10.386, 2.311, 17.011], [6.268, 9.489, 12.047], [3.967, 2.245, 20.956], [0.608, 5.014, 14.887], [1.981, 9.575, 14.136], [5.693, 6.056, 14.068], [1.782, 8.902, 15.978], [8.217, 7.719, 15.369], [6.71, 0.384, 18.822], [3.688, 5.339, 16.015], [4.023, 4.541, 18.718], [1.33, 4.921, 17.671], [6.514, 2.264, 18.282], [6.748, 4.13, 18.714], [9.248, 5.84, 16.762], [4.17, 9.765, 14.429], [6.578, 7.319, 10.078], [8.481, 4.558, 14.752], [5.791, 8.736, 15.327], [8.598, 0.599, 13.757], [4.856, 6.832, 15.59], [0.496, 7.662, 15.545], [1.343, 3.375, 14.177], [9.64, 6.238, 14.955], [9.504, 4.075, 18.937], [2.852, 4.124, 17.15], [1.217, 0.686, 19.792], [2.521, 2.172, 18.032], [10.341, 0.282, 14.965], [1.855, 1.577, 13.555], [9.069, 3.873, 16.843], [8.403, 7.498, 17.433], [5.022, 0.303, 13.011], [1.07, 9.923, 17.391]]}, "run_times": ["melt and quench of 2 cells with the learned potential PET-MAD, 64 runs (177 atoms): 2,523 to 6,088 s each on 4 vCPUs (AMD EPYC, Intel Xeon).", "r²SCAN relaxation, 128 runs (177 atoms): 108 to 919 s each on 16 vCPUs (AMD EPYC, Intel Xeon).", "HSE06 single point, 4 runs (177 atoms): 481 to 632 s each on 16 vCPUs (AMD EPYC)."]}